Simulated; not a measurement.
{"formula": "HfRh4Zn2Sn", "space_group": "P4/mmm", "property": "relaxed structure and formation energy", "method": {"name": "r²SCAN", "program": "dft", "known_error": "On alloys and other crystals with few anions or none in our tests, it missed measured formation enthalpies by 0.05 eV per atom and volumes by 1.5% on average. Its competing phases and elements may have used one too. Put on one zero, their energies agreed within 0.13 meV per atom in nine of ten, but about one magnetic run in fifty ended in another state."}, "notes": ["A learned potential took the relaxation's first steps, and DFT finished it. No distortion of lower symmetry was looked for, except any that an order of spins or orbitals brings, so the crystal may be unstable against one.", "The values with spin–orbit coupling rest on a further run, with no atom moved. All the others leave it out.", "The hull is built from a list of measured and predicted phases of these elements, in the same method. Most of those were relaxed by a learned potential and then loosely by DFT, which in a few left the potential's cell as it was.", "In our tests the cohesive energies of 22 transition metals missed by 0.4 eV per atom on average, and a compound carries its elements' errors in proportion.", "The states at the Fermi level are averaged over about 0.1 eV.", "A label such as Zn1 counts that element's sites, in the structure's order.", "Our list of phases has no other structure of this formula, so none was compared.", "r²SCAN puts grey tin, the reference for Sn, about 0.1 eV per atom too far below white tin, the metal (against the real difference in Mehl et al., arXiv:2010.07168). So a metal's formation energy can be about 0.1 eV too high for each Sn atom, as our fit to measured intermetallics also finds, with a wide scatter. That changes its energy above the hull only where elemental Sn is a competing phase."], "values": {"formation_energy_eV_per_atom": -0.735, "energy_above_hull_meV_per_atom": 0, "cohesive_energy_eV_per_atom": 5.03, "band_gap_eV": 0.0, "states_at_fermi_level_per_eV_per_atom": 0.19, "unenhanced_sommerfeld_coefficient_mJ_per_K2_per_mol_of_atoms": 0.46, "density_g_per_cm3": 11.62, "volume_Å3_per_atom": 15.0, "magnetic_order": "none", "formation_energy_with_spin_orbit_eV_per_atom": -0.734, "band_gap_with_spin_orbit_eV": 0.0, "states_at_fermi_level_with_spin_orbit_per_eV_per_atom": 0.2, "dimensions_of_bonding": 3, "is_polar": false, "nearest_neighbours_Å": {"Rh–Sn": 2.68, "Rh–Zn": 2.68, "Hf–Rh": 2.71}, "neighbours": {"Hf": "8 Rh at 2.71 Å and 6 Zn (4 at 3.04 and 2 at 3.24 Å)", "Rh": "4 Zn (2 at 2.68 and 2 at 2.71 Å), 2 Sn at 2.68 Å, 2 Hf at 2.71 Å and 4 Rh at 3.04 Å", "Zn1": "8 Rh at 2.68 Å, 4 Sn at 3.04 Å and 2 Hf at 3.24 Å", "Zn2": "8 Rh at 2.71 Å and 4 Hf at 3.04 Å", "Sn": "8 Rh at 2.68 Å and 4 Zn at 3.04 Å"}, "lowest_mixture_of_other_formulas": [{"formula": "HfRh2Zn", "space_group": "Fm-3m", "share_of_atoms": 0.444, "formation_energy_eV_per_atom": -0.9, "structure_is_from": "the Materials Project"}, {"formula": "Rh3Zn2Sn", "space_group": "P-3m1", "share_of_atoms": 0.417, "formation_energy_eV_per_atom": -0.543, "structure_is_by_analogy": true}, {"formula": "Rh5Sn7", "space_group": "I4mm", "share_of_atoms": 0.083, "formation_energy_eV_per_atom": -0.453, "structure_is_by_analogy": true}, {"formula": "Hf2Rh5Sn", "space_group": "Pbam", "share_of_atoms": 0.056, "formation_energy_eV_per_atom": -0.919, "structure_is_from": "Alexandria"}], "energy_above_that_mixture_meV_per_atom": -20}, "structure": {"cell": {"a": 4.303, "c": 6.478}, "sites": [["Hf", "1a", 0, 0, 0], ["Rh", "4i", 0, 0.5, 0.2532], ["Zn", "1b", 0, 0, 0.5], ["Zn", "1c", 0.5, 0.5, 0], ["Sn", "1d", 0.5, 0.5, 0.5]], "relaxed_in": "r²SCAN", "before_relaxation": {"source": "a calculated one from the Open Quantum Materials Database", "space_group": "P4/mmm", "cell": {"a": 4.338, "c": 6.537}, "sites": [["Hf", "1a", 0, 0, 0], ["Rh", "4i", 0, 0.5, 0.2524], ["Zn", "1b", 0, 0, 0.5], ["Zn", "1c", 0.5, 0.5, 0], ["Sn", "1d", 0.5, 0.5, 0.5]]}}, "notes_on_the_results": {"notes": ["The formation energy is relative to hcp Hf, fcc Rh, hcp Zn and grey Sn.", "The relaxed crystal is itself among the listed phases, one from OQMD.", "No lower state came from starting with parallel spins.", "Its electrons could fill whole bands, but these overlap the next by at least 1.13 eV."]}, "run_times": {"relaxation_and_ground_state": ["The learned potential PET-MAD, first guess at the structure, which DFT may not use (8 atoms): 13 s on 4 vCPUs (Intel Xeon).", "r²SCAN single point, 5 runs (8 atoms): from 9 s (256 k-points, light settings) to 16 s (720 k-points) on 4 vCPUs (AMD EPYC), summing to 60 s.", "r²SCAN relaxation (8 atoms, 294 k-points, 9 steps): 22 s on 4 vCPUs (AMD EPYC).", "r²SCAN relaxation (8 atoms, 720 k-points, 5 steps): 13 s on 16 vCPUs (AMD EPYC).", "r²SCAN single point with band energies (8 atoms, 384 k-points, bands at 186 k-points): 18 s on 4 vCPUs (AMD EPYC).", "r²SCAN single point with density of states (8 atoms, 245 k-points, 1,960-point k-mesh for the density of states): 13 s on 4 vCPUs (AMD EPYC).", "r²SCAN+SOC single point with density of states (8 atoms, 245 k-points, 1,960-point k-mesh for the density of states): 29 s on 16 vCPUs (AMD EPYC).", "Together these used 20 vCPU-minutes."]}}